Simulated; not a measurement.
{"formula": "FeGe", "space_group": "P2_13", "property": "relaxed structure and ground state", "method": {"name": "revPBE", "program": "dft", "in_general": "The crystal is relaxed with density functional theory in a plane-wave PAW code, using revPBE, a GGA functional, with spin. DFT starts from a learned potential's guess (PET-MAD or PET-OMat) where that lies near the starting structure, and from the starting structure too where the guess goes far. A few collinear magnetic orders are tried wherever a moment survives, and the relaxation keeps the starting symmetry unless such an order lowers it. All this is at 0 K, for perfectly ordered crystals, without zero-point energy, spin–orbit coupling, a Hubbard U or long-range dispersion forces."}, "structure": {"cell": {"a": 4.692}, "sites": [["Fe", "4a", 0.1157, 0.1157, 0.1157], ["Ge", "4a", 0.4083, 0.4083, 0.4083]], "relaxed_in": "revPBE", "starting_structure": "a measured one from the Crystallography Open Database", "before_relaxation": {"space_group": "P2_13", "cell": {"a": 4.689}, "sites": [["Fe", "4a", 0.115, 0.115, 0.115], ["Ge", "4a", 0.408, 0.408, 0.408]]}}, "values": {"volume_Å3_per_atom": 12.91, "density_g_per_cm3": 8.26, "formation_energy_eV_per_atom": -0.05, "band_gap_eV": 0.0, "magnetic_order": "ferromagnetic", "net_spin_moment_μB_per_formula_unit": 1.08, "largest_atomic_spin_moment_μB": 1.2}, "measured": ["Measured at an unlisted temperature: a = 4.689 Å (Lebech et al., Journal of Physics: Condensed Matter 1, 6105, 1989; COD 1524803). The relaxed volume is 0.2% larger. In the measured cell, the relaxed fractional coordinates put every atom within 0.01 Å of its measured place."], "notes_on_the_results": {"notes": ["Relaxed FeGe: space group P2_13, 8 atoms in the primitive cell, 12.91 Å³ per atom, 8.26 g/cm³", "Neighbours: Fe has 7 Ge (1 at 2.38, 3 at 2.44 and 3 at 2.65 Å) and 6 Fe at 2.88 Å. Ge has 7 Fe (1 at 2.38, 3 at 2.44 and 3 at 2.65 Å). The shortest Ge–Ge distance is 2.91 Å.", "Formation energy: −0.050 eV per atom, from ferromagnetic bcc Fe (space group Im-3m) and Ge (space group Fd-3m).", "Magnetism: ferromagnetic, with a net moment of 1.08 μB per formula unit (μ₀M = 0.487 T). The moments within atomic spheres, whose radii are about 0.4 of each atom's shortest bond and so grow with it, are Fe 1.20, Ge −0.06 μB.", "This is the lowest state found from 14 collinear starts. On the structure relaxed from parallel spins, rougher runs with fewer k-points give the states these energies in meV per Fe, by the share of Fe–Fe pairs that are opposed: parallel, 0; 1/3 at 2.88 Å, 1/3 at 4.30 Å and 2/3 at 4.48 Å, +21; 1/3 at 2.88 Å, 2/3 at 4.30 Å and 1/3 at 4.48 Å, +21; 1/3 at 2.88 Å, 2/3 at 4.30 Å and 2/3 at 4.48 Å, +28. With each relaxed and with the full k-points, the best other state lies 10.6 meV per Fe higher. The list leaves out further states, from +50 up.", "Band gap (revPBE): none, so it is a metal. The density of states at the Fermi level, averaged over about 0.1 eV, is 0.88 per eV per atom. Its spin polarisation is 74%, in favour of the minority spin."]}, "run_times": {"this_calculation": ["revPBE single point, 9 runs: from 6 s (8 atoms, 5×5×5 k-mesh, spin-polarised) to 72 s (8 atoms, 432 k-points, spin-polarised, light settings) on 4 vCPUs (AMD EPYC), summing to 3.8 min.", "revPBE single point, 10 runs (16 atoms, spin-polarised): from 9 s (6×6×6 k-mesh, light settings) to 83 s (448 k-points) on 16 vCPUs, summing to 4.5 min.", "revPBE relaxation (8 atoms, 432 k-points, spin-polarised, 6 steps): 49 s on 4 vCPUs (AMD EPYC).", "revPBE relaxation, 4 runs (16 atoms, spin-polarised): from 33 s (180 k-points, 6 steps) to 41 s (160 k-points, 8 steps) on 16 vCPUs, summing to 2.5 min.", "revPBE single point, 2 runs (16 atoms, 216 k-points, spin-polarised, light settings): 2.4 to 3.5 min each on 16 vCPUs (AMD EPYC).", "revPBE single point with band energies (8 atoms, 864 k-points, bands at 121 k-points, spin-polarised): 26 s on 4 vCPUs (AMD EPYC).", "Together these used 3.8 vCPU-hours."]}}